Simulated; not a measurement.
{"formula": "Sr3Mg7Pd4", "space_group": "C2/m", "property": "electric field gradients and quadrupole couplings", "method": {"name": "r²SCAN", "program": "our DFT code", "known_error": "In our tests on 74 crystals, 83 quadrupole couplings of various elements lay typically 10% from the measured ones, and within 25% four times in five, though small ones can be far off."}, "notes": ["The gradients are for atoms at rest. Vzz is the tensor's principal value of largest size. A coupling is the size of eQVzz/h, for the isotope's tabulated quadrupole moment Q (Stone, IAEA, INDC(NDS)-0833, 2021). A site's number counts its element's sites in the structure's order."], "caution": "Some of these results are doubtful; see the notes after them.", "values": {"sites": {"Sr1": {"Vzz_1e21_V_per_m2": 2.03, "asymmetry": 0.73, "isotope": "87Sr", "quadrupole_coupling_size_MHz": 15.0, "highest_NQR_line_MHz": 2.38}, "Sr2": {"Vzz_1e21_V_per_m2": 5.33, "asymmetry": 0.35, "isotope": "87Sr", "quadrupole_coupling_size_MHz": 39.3, "highest_NQR_line_MHz": 6.49}, "Mg1": {"Vzz_1e21_V_per_m2": -1.79, "asymmetry": 0.1, "Vzz_axis": "towards a neighbouring Pd", "isotope": "25Mg", "quadrupole_coupling_size_MHz": 8.6, "highest_NQR_line_MHz": 2.58}, "Mg2": {"Vzz_1e21_V_per_m2": 0.99, "asymmetry": 0.44, "Vzz_axis": "at 66° to its shortest bond (to Pd)", "isotope": "25Mg", "quadrupole_coupling_size_MHz": 4.78, "highest_NQR_line_MHz": 1.38}, "Mg3": {"Vzz_1e21_V_per_m2": -0.42, "asymmetry": 0.22, "Vzz_axis": "at 53° to its shortest bond (to Pd)", "isotope": "25Mg", "quadrupole_coupling_size_MHz": 2.03, "highest_NQR_line_MHz": 0.602}, "Mg4": {"Vzz_1e21_V_per_m2": 1.13, "asymmetry": 0.53, "Vzz_axis": "at 71° to its shortest bond (to Pd)", "isotope": "25Mg", "quadrupole_coupling_size_MHz": 5.42, "highest_NQR_line_MHz": 1.55}, "Pd1": {"Vzz_1e21_V_per_m2": 3.89, "asymmetry": 0.66, "isotope": "105Pd", "quadrupole_coupling_size_MHz": 62.1, "highest_NQR_line_MHz": 17.4}, "Pd2": {"Vzz_1e21_V_per_m2": -4.98, "asymmetry": 0.25, "isotope": "105Pd", "quadrupole_coupling_size_MHz": 79.6, "highest_NQR_line_MHz": 23.6}}}, "structure": {"cell": {"a": 16.8, "b": 4.471, "c": 10.656, "beta": 124.79}, "sites": [["Sr", "2a", 0, 0, 0], ["Sr", "4i", 0.3064, 0, 0.2939], ["Mg", "2c", 0, 0, 0.5], ["Mg", "4i", 0.1671, 0, 0.4254], ["Mg", "4i", 0.3159, 0, 0.9836], ["Mg", "4i", 0.4891, 0, 0.7121], ["Pd", "4i", 0.107, 0, 0.8194], ["Pd", "4i", 0.3329, 0, 0.7224]], "relaxed_in": "r²SCAN", "starting_structure": "a calculated one from the Alexandria database"}, "ground_state": {"method": "r²SCAN", "program": "our DFT code", "energy_above_hull_meV_per_atom": 33, "magnetic_order": "none"}, "notes_on_the_results": {"notes": ["The gradient at Pd1 and Pd2 is what is left of large parts that cancel. In our repeats of gradients over 0.3 × 10²¹ V/m² that passed our other checks, our DFT code's and VASP's sizes differed by over a quarter at 3 of 36 sites of Pd and 12 of 55 of Pt.", "At Sr1, Sr2, Pd1 and Pd2, a coarser mesh of k-points may change the gradient by up to a quarter, or by 0.04 × 10²¹ V/m² where it is small."]}, "run_times": {"this_property": ["Our DFT code, r²SCAN single point with electric field gradients, 2 runs (14 atoms): 14 s (288 k-points) and 25 s (648 k-points) on 16 vCPUs (AMD EPYC)."]}}